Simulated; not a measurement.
{"material": "I4/mcm Co₂B(110) on I4/mcm TiSb₂(101)", "family": "joints between two conductors", "design": {"substrate": "TiSb2", "film": "Co2B", "fit": 1}, "method": "One abrupt interface between two stoichiometric slabs in vacuum, at 0 K, with the film strained to the substrate. Indices are on the axes of each space group's standard setting. Each crystal was relaxed beforehand in r²SCAN+rVV10 in VASP. The learned potential PET-MAD ranked its faces and endings, and with D3 chose the arrangement, and but for magnetic metals and some other magnets set the film's thinning and inner displacements and each slab's far face, which DFT holds as they are. r²SCAN+rVV10 in our DFT code (PAW, 480 eV, dipole correction) relaxed up to 6 Å on each side of the interface, and the same atoms of each slab alone, for up to three pairs of endings. The values are those of the pair with the highest work of separation less the cost of its two cuts, which is the potential's less what the bare slabs gain in DFT.", "check_against_measurements": {"summary": "The works were compared with published values for 30 pairs. The 6 pairs of solid elements, whose values rest on estimated surface energies, were 0.27 J/m² off (root mean square), but the 24 of a metal on a carbide, nitride or boride, mostly measured as liquid drops and then raised by 28% (the median by which the solid metals' calculated surface energies exceed their liquids' measured surface tensions), were 1.3 J/m² too high on average, and their differences hardly beat predicting none (1.15 against 1.26 J/m²). The work functions of 41 faces, nearly all of elements, were 0.31 eV off, and 0.11 eV too low on average. Works between other compounds, and the distance, are unchecked. About a fifth of the library was added after this comparison: most of its magnets, ordered alloys and semimetals, every crystal of over 24 atoms, and those with Pr, Nd or a noble gas.", "properties": {"work of separation": {"bar": "missed, with an error in a change of 1.18 J/m², against a bar of 0.45 and 1.44 for predicting no change", "least_change_taken_as_resolved": "1.45 J/m²"}, "contact potential": {"bar": "missed, with an error in a change of 0.41 eV, against a bar of 0.30 and 0.82 for predicting no change", "least_change_taken_as_resolved": "0.45 eV"}}}, "warnings": ["Nothing tests how far the two crystals would react in time, or whether this interface could be grown. Other faces, endings or oxygen contents can give very different values."], "substrate": {"formula": "TiSb2", "space_group": "I4/mcm", "lattice_lengths_A": [6.677, 6.677, 5.785], "face": "(101)", "cells_in_the_ending": 1, "outer_planes_before_relaxing": "Sb, Ti at 0.4 Å, Sb at 0.9 Å, Sb at 2.2 Å", "on_the_relaxed_bare_face": "each element's outermost atom lies at a depth of 0.0 Å for Sb and 0.5 Å for Ti", "bare_work_function_eV": 4.33}, "film": {"formula": "Co2B", "space_group": "I4/mcm", "lattice_lengths_A": [4.914, 4.914, 4.244], "face": "(110)", "cells_in_the_ending": 1, "outer_planes_before_relaxing": "Co₂, Co at 1.2 Å, B₂ at 1.7 Å, Co at 2.3 Å", "on_the_relaxed_bare_face": "each element's outermost atom lies at a depth of 0.0 Å for Co and 1.6 Å for B", "note": "The lattice lengths are the unstrained crystal's, and the bare levels the strained film's.", "bare_work_function_eV": 4.72}, "fit": "4 cells of Co₂B(110) on 2 of TiSb₂(101), with [1-10] along [010], in 59.0 Å² and 132 atoms; the film is strained by +4.1% and −3.9% in the plane and −0.1% along its normal", "values": {"work_of_separation_J_per_m2": 3.26, "shortest_distance_across_A": 2.33, "contact_potential_eV": 0.39}, "standard_errors": {}, "definitions": {"work_of_separation_J_per_m2": "The energy to part the interface into two relaxed slabs, with the film still strained.", "shortest_distance_across_A": "The shortest distance between an atom of the substrate and one of the film.", "contact_potential_eV": "The film's work function less the substrate's, on the bare faces that join."}, "search": ["the learned potential PET-MAD, with D3's dispersion, relaxed 32 placings of 2 pairs of endings, and has a work of separation of 3.55 J/m² for this one", "TiSb₂ ends, before relaxing and in one cell of its face, in Sb, Ti at 0.4 Å, Sb at 0.9 Å, Sb at 2.2 Å", "Co₂B ends, before relaxing and in one cell of its face, in Co₂, Co at 1.2 Å, B₂ at 1.7 Å, Co at 2.3 Å", "the potential has no spin, and was given Ni in place of Co", "in the search, ferromagnetic Co₂B kept its bulk's structure throughout"], "other_endings": ["in the same DFT with Co₂B ending in Co, B₂ at 0.6 Å, Co at 1.1 Å, Co₂ at 2.3 Å, which ranks 0.52 J/m² behind: contact potential +0.21 eV and work of separation 2.72 J/m², with a bare work function of 4.54 eV for Co₂B and B–Ti nearest across (its joined cell's furthest atom, of Sb, moved 0.86 Å)"], "bonding": "shortest distance across 2.33 Å (Co–Ti, the film's atom first); contacts within 1.17 times their covalent radii and 0.7 Å of both atoms' shortest: Co–Ti 15.3 per nm² at 2.33–3.05 Å, Co–Sb 28.8 per nm² at 2.45–3.01 Å", "structure": {"cell_A": [[-4.026, 5.327, 0.0], [-7.048, -5.327, 0.0], [0.0, 0.0, 40.32]], "symbols": "Sb Ti Sb Sb Ti Sb Sb Ti Sb Sb Ti Sb Sb Ti Sb Sb Ti Sb Sb Ti Sb Sb Ti Sb Sb Ti Sb Sb Ti Sb Sb Ti Sb Sb Ti Sb Co B B Co Co Co Co B B Co Co Co Co B B Co Co Co Co B B Co Co Co Co B B Co Co Co Co B B Co Co Co Co B B Co Co Co Co B B Co Co Co Co B B Co Co Co Co B B Co Co Co Co B B Co Co Co Co B B Co Co Co Co B B Co Co Co Co B B Co Co Co Co B B Co Co Co Co B B Co Co Co", "substrate_atoms": 36, "positions_from_the_learned_potential_A": [[-1.45, 0.3, 7.15], [-4.29, 0.82, 7.64], [-2.93, 3.37, 7.79], [-7.33, -2.54, 9.1], [-5.77, -0.15, 9.76], [-3.0, 0.6, 10.15], [-3.01, 3.17, 11.45], [-7.29, -1.34, 11.87], [-7.26, -4.22, 12.31], [-3.31, 0.42, 13.64], [-8.83, -2.46, 14.07], [-6.08, -1.72, 14.53], [-7.53, -4.37, 15.94], [-3.24, 1.72, 16.21], [-8.78, -1.19, 16.67], [-6.46, -1.84, 18.98], [-4.9, 0.56, 18.2], [-2.38, 1.14, 19.07], [-6.99, 0.3, 7.15], [-9.83, 0.82, 7.64], [-4.44, -1.95, 7.79], [-5.82, 2.78, 9.1], [-0.23, -0.15, 9.76], [-8.54, 0.6, 10.15], [-4.52, -2.15, 11.45], [-5.78, 3.99, 11.87], [-5.75, 1.11, 12.31], [-8.84, 0.42, 13.64], [-7.31, 2.83, 14.05], [-4.53, 3.72, 14.52], [-6.05, 0.88, 15.7], [-8.82, 1.68, 16.24], [-3.28, -1.16, 16.56], [-4.76, 3.44, 18.05], [-9.83, -0.13, 19.08], [-7.35, 1.8, 18.67], [-2.72, 0.95, 33.17], [-2.6, -1.05, 32.61], [-0.84, 0.28, 32.61], [-4.74, 3.61, 32.04], [-3.4, 1.85, 30.87], [-2.05, 0.05, 30.87], [-4.74, 3.61, 29.7], [-0.84, 0.28, 29.14], [-2.6, -1.05, 29.14], [-2.72, 0.95, 28.57], [-1.39, -0.82, 27.4], [-4.06, 2.72, 27.4], [-2.72, 0.95, 26.23], [-2.6, -1.05, 25.66], [-0.84, 0.28, 25.66], [-4.74, 3.61, 25.1], [-3.4, 1.85, 23.93], [-2.05, 0.05, 23.93], [-4.74, 3.61, 22.76], [-0.84, 0.28, 22.19], [-2.6, -1.05, 22.19], [-2.72, 0.95, 21.63], [-1.39, -0.82, 20.46], [-4.06, 2.72, 20.46], [-6.5, 2.28, 33.17], [-6.37, 0.28, 32.61], [-4.61, 1.62, 32.61], [-4.49, -0.38, 32.04], [-3.15, -2.15, 30.87], [-5.82, 1.39, 30.87], [-4.49, -0.38, 29.7], [-4.61, 1.62, 29.14], [-6.37, 0.28, 29.14], [-6.5, 2.28, 28.57], [-5.16, 0.52, 27.4], [-3.81, -1.28, 27.4], [-6.5, 2.28, 26.23], [-6.37, 0.28, 25.66], [-4.61, 1.62, 25.66], [-4.49, -0.38, 25.1], [-3.15, -2.15, 23.93], [-5.82, 1.39, 23.93], [-4.49, -0.38, 22.76], [-4.61, 1.62, 22.19], [-6.37, 0.28, 22.19], [-6.5, 2.28, 21.63], [-5.16, 0.52, 20.46], [-3.81, -1.28, 20.46], [-6.25, -1.71, 33.17], [-6.12, -3.71, 32.61], [-4.36, -2.38, 32.61], [-8.26, 0.95, 32.04], [-6.93, -0.82, 30.87], [-5.57, -2.61, 30.87], [-8.26, 0.95, 29.7], [-4.36, -2.38, 29.14], [-6.12, -3.71, 29.14], [-6.25, -1.71, 28.57], [-4.91, -3.48, 27.4], [-7.58, 0.05, 27.4], [-6.25, -1.71, 26.23], [-6.12, -3.71, 25.66], [-4.36, -2.38, 25.66], [-8.26, 0.95, 25.1], [-6.93, -0.82, 23.93], [-5.57, -2.61, 23.93], [-8.26, 0.95, 22.76], [-4.36, -2.38, 22.19], [-6.12, -3.71, 22.19], [-6.25, -1.71, 21.63], [-4.91, -3.48, 20.46], [-7.58, 0.05, 20.46], [-10.02, -0.38, 33.17], [-2.85, 2.95, 32.61], [-8.14, -1.05, 32.61], [-8.01, -3.04, 32.04], [-6.67, -4.81, 30.87], [-9.34, -1.28, 30.87], [-8.01, -3.04, 29.7], [-8.14, -1.05, 29.14], [-2.85, 2.95, 29.14], [-10.02, -0.38, 28.57], [-8.69, -2.15, 27.4], [-7.33, -3.94, 27.4], [-10.02, -0.38, 26.23], [-2.85, 2.95, 25.66], [-8.14, -1.05, 25.66], [-8.01, -3.04, 25.1], [-6.67, -4.81, 23.93], [-9.34, -1.28, 23.93], [-8.01, -3.04, 22.76], [-8.14, -1.05, 22.19], [-2.85, 2.95, 22.19], [-10.02, -0.38, 21.63], [-8.69, -2.15, 20.46], [-7.33, -3.94, 20.46]], "relaxed_positions_A": [[-1.45, 0.3, 7.15], [-4.29, 0.82, 7.64], [-2.93, 3.37, 7.79], [-7.33, -2.54, 9.1], [-5.77, -0.15, 9.76], [-3.0, 0.6, 10.15], [-3.01, 3.17, 11.45], [-7.29, -1.34, 11.87], [-7.26, -4.22, 12.31], [-3.31, 0.42, 13.64], [-8.83, -2.45, 14.06], [-6.08, -1.68, 14.52], [-7.53, -4.36, 15.94], [-3.22, 1.73, 16.22], [-8.72, -1.21, 16.69], [-6.4, -1.83, 19.04], [-4.9, 0.54, 18.3], [-2.34, 1.17, 19.06], [-6.99, 0.3, 7.15], [-9.83, 0.82, 7.64], [-4.44, -1.95, 7.79], [-5.82, 2.78, 9.1], [-0.23, -0.15, 9.76], [-8.54, 0.6, 10.15], [-4.52, -2.15, 11.45], [-5.78, 3.99, 11.87], [-5.75, 1.11, 12.31], [-8.84, 0.42, 13.64], [-7.3, 2.85, 14.04], [-4.52, 3.74, 14.5], [-6.04, 0.91, 15.72], [-8.79, 1.7, 16.24], [-3.29, -1.16, 16.6], [-4.8, 3.41, 18.04], [-9.87, -0.16, 19.12], [-7.38, 1.76, 18.73], [-2.73, 0.96, 33.16], [-2.6, -1.04, 32.6], [-0.84, 0.29, 32.6], [-4.74, 3.62, 32.03], [-3.41, 1.85, 30.86], [-2.05, 0.06, 30.86], [-4.74, 3.62, 29.69], [-0.84, 0.29, 29.12], [-2.6, -1.04, 29.12], [-2.73, 0.96, 28.56], [-1.39, -0.81, 27.39], [-4.06, 2.72, 27.39], [-2.73, 0.96, 26.22], [-2.6, -1.04, 25.65], [-0.84, 0.29, 25.65], [-4.74, 3.62, 25.09], [-3.42, 1.87, 23.92], [-2.03, 0.03, 23.91], [-4.76, 3.63, 22.71], [-0.8, 0.31, 22.16], [-2.62, -1.07, 22.12], [-2.71, 0.93, 21.62], [-1.32, -0.79, 20.43], [-4.02, 2.68, 20.42], [-6.5, 2.29, 33.16], [-6.38, 0.29, 32.6], [-4.62, 1.62, 32.6], [-4.49, -0.38, 32.03], [-3.15, -2.14, 30.86], [-5.82, 1.39, 30.86], [-4.49, -0.38, 29.69], [-4.62, 1.62, 29.12], [-6.38, 0.29, 29.12], [-6.5, 2.29, 28.56], [-5.17, 0.52, 27.39], [-3.81, -1.27, 27.39], [-6.5, 2.29, 26.22], [-6.38, 0.29, 25.65], [-4.62, 1.62, 25.65], [-4.49, -0.37, 25.11], [-3.15, -2.13, 23.91], [-5.81, 1.38, 23.91], [-4.47, -0.37, 22.77], [-4.56, 1.67, 22.17], [-6.43, 0.25, 22.24], [-6.5, 2.27, 21.57], [-5.16, 0.48, 20.61], [-3.77, -1.29, 20.37], [-6.25, -1.71, 33.16], [-6.13, -3.71, 32.6], [-4.36, -2.37, 32.6], [-8.26, 0.96, 32.03], [-6.93, -0.81, 30.86], [-5.57, -2.61, 30.86], [-8.26, 0.96, 29.69], [-4.36, -2.37, 29.12], [-6.13, -3.71, 29.12], [-6.25, -1.71, 28.56], [-4.92, -3.47, 27.39], [-7.59, 0.06, 27.39], [-6.25, -1.71, 26.22], [-6.13, -3.71, 25.65], [-4.36, -2.37, 25.65], [-8.26, 0.96, 25.11], [-6.95, -0.8, 23.95], [-5.55, -2.63, 23.93], [-8.27, 0.97, 22.76], [-4.31, -2.32, 22.18], [-6.18, -3.74, 22.23], [-6.24, -1.72, 21.69], [-4.96, -3.47, 20.59], [-7.57, 0.01, 20.52], [-10.03, -0.38, 33.16], [-2.85, 2.95, 32.6], [-8.14, -1.04, 32.6], [-8.01, -3.04, 32.03], [-6.68, -4.81, 30.86], [-9.35, -1.27, 30.86], [-8.01, -3.04, 29.69], [-8.14, -1.04, 29.12], [-2.85, 2.95, 29.12], [-10.03, -0.38, 28.56], [-8.69, -2.14, 27.39], [-7.34, -3.94, 27.39], [-10.03, -0.38, 26.22], [-2.85, 2.95, 25.65], [-8.14, -1.04, 25.65], [-8.02, -3.04, 25.11], [-6.7, -4.79, 23.94], [-9.34, -1.3, 23.92], [-8.04, -3.04, 22.77], [-8.12, -1.03, 22.22], [-2.89, 2.94, 22.17], [-10.01, -0.38, 21.61], [-8.68, -2.09, 20.5], [-7.28, -3.91, 20.49]], "largest_force_eV_per_A": 0.078}, "run_times": ["structure search with the learned potential PET-MAD and D3 (132 atoms): 192 s on 16 vCPUs (AMD EPYC).", "r²SCAN+rVV10 relaxation of a slab in our DFT code, 6 runs (36 to 132 atoms): 63 to 4,035 s each on 16 vCPUs (Intel Xeon).", "r²SCAN+rVV10 single point of a slab in our DFT code, 2 runs (132 atoms): 1,401 to 1,782 s each on 60 vCPUs (Intel Xeon).", "r²SCAN+rVV10 single point of a slab in our DFT code, 3 runs (36 to 96 atoms): 104 to 903 s each on 16 vCPUs (Intel Xeon)."]}